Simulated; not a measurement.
{"property": "migration barrier of a dopant or an impurity", "host": "La2O3", "host_structure": "hexagonal", "guest": "B", "defect": "interstitial B", "charge": 3, "unpaired_electrons": 0, "choice_of_charge": "A rough first look in r²SCAN tried the charges +3, +1 and −1. This one was taken as the lowest of those over part of the gap. It needn't be the stable one at a given Fermi level.", "definition": "The highest point of the lowest path that was found on which the guest can travel without end in at least one direction, counted from the defect's lowest form (a form is a relaxed local minimum), at a fixed charge and spin. As for diffusion in equilibrium, the path needn't pass through that form, though a guest that starts there has to get out of it first. The guest may take a host atom's site while that atom stays beside it (within 3.3 Å for the lowest form, unless the path has a lower one, and about 4.7 Å on the way, or 0.3 Å more in the larger cell). It leaves out the energy to form the defect, and any trapping at others.", "method": "Plane-wave PAW DFT in our DFT code, on the host's r²SCAN lattice, with the supercell fixed and all atoms free. Forms were relaxed from many starts and joined by climbing-image elastic bands, in r²SCAN at 420 eV, in 90 sites with one mean-value k-point. The search then went on from its low forms and hops in 240 sites with the Γ point. In all it took 98 relaxations and 69 bands in r²SCAN. r²SCAN's barrier is from single points on the deciding structures, at 520 eV with one mean-value k-point. HSE06's adds to each of those the change from r²SCAN to HSE06 in the 240-site cell, where both relaxed the forms and the bands. That change is first tried in 90 sites, but this defect distorts too much of so small a cell. HSE06 had no search of its own. The barrier has no spin polarisation. Single points at 420 eV, with the searches' k-points, then tested the lowest form and the highest saddle against r²SCAN's triplet and, if that lay under 2.5 eV above, against a start with opposite spins. Warnings about magnetism can come from those. A charged cell has a uniform background, and no correction, which would nearly cancel in a barrier. There is no zero-point, thermal, spin–orbit or added dispersion term.", "known_errors": "Against measured barriers of interstitials, r²SCAN missed 13 in covalent semiconductors, mostly silicon, by 0.11 eV on average (at worst 0.75 too low); 5 of H, Li and He in TiO₂, SnO₂ and In₂O₃ by 0.42 eV on average (at worst 1.15 too low); and 10 loosely measured ones, most in nitrides, by 0.43 eV on average (at worst 1.15 too low). HSE06 did about as well. None was of a halogen or in HfO₂, ZrO₂ or Al₂O₃, and a measured barrier can include trapping or be along a harder direction. The search can miss a lower form or path. A second one, with other random starts and twice the effort, moved 3 of 97 barriers by over 0.1 eV. VASP, on the same structures, came within 0.02 eV of 18 r²SCAN barriers of closed-shell defects in hosts with a gap, on average, and 0.11 at worst.", "migration_barrier_eV": {"r2SCAN": 1.19, "HSE06": 1.17}, "r2SCAN_barrier_is_for_travel": "within the (0 0 1) plane", "directions": {"about": "These are r²SCAN's as relaxed, and those by extent count from form A. Directions and planes are in the conventional cell, and stand for their equivalents, which together may span more dimensions than one path does. All but the lowest had a lighter search, and so are upper bounds.", "r2SCAN_barriers_by_extent_of_travel_eV": {"within the (0 0 1) plane": 1.19, "in all three dimensions": 2.77}}, "path": {"about": "Structures and energies here are r²SCAN's as relaxed, before the final single points, and energies count from form A. A letter stands for all of a form's copies by symmetry, and a hop may be taken either way. Up to five of the lowest forms are listed, with those on the path. Other atoms than those named may lie well off their sites.", "forms": {"A": {"r2SCAN_energy_eV": 0.0, "is": "B between the sites. Nearest to the guest are 3 O at 1.37 to 1.38 Å."}, "B": {"r2SCAN_energy_eV": 0.41, "is": "B 0.9 Å from a site of O. Nearest to the guest are 3 O at 1.35 to 1.38 Å."}, "C": {"r2SCAN_energy_eV": 0.61, "is": "B 0.7 Å from a site of O. Nearest to the guest are 3 O at 1.34 to 1.38 Å."}, "D": {"r2SCAN_energy_eV": 0.79, "is": "B between the sites. Nearest to the guest are 3 O at 1.37 to 1.38 Å."}, "E": {"r2SCAN_energy_eV": 0.81, "is": "B between the sites. Nearest to the guest are 4 O at 1.47 to 1.52 Å."}, "F": {"r2SCAN_energy_eV": 0.91, "is": "B between the sites. Nearest to the guest are 4 O at 1.48 to 1.51 Å."}}, "hops": [{"hop": 1, "between": ["F", "A"], "largest_moves": "O by 1.2 Å and B by 0.8 Å", "r2SCAN_energies_along_it_eV": [0.91, 1.19, 0.76, 0.24, 0.05, 0.0], "is_the_highest": true}, {"hop": 2, "between": ["A", "A"], "largest_moves": "B by 1.3 Å", "r2SCAN_energies_along_it_eV": [0.0, 0.13, 0.62, 0.83, 0.86, 0.46, 0.09, 0.0]}], "a_sequence_of_hops_that_repeats": [1, 1, 2], "at_the_highest_saddle": "Nearest to the guest are 3 O at 1.41 to 1.43 Å and 1 O at 1.95 Å."}, "r2SCAN_as_relaxed_by_sites_in_the_supercell_eV": {"90": 1.21, "240": 1.19, "90, for the larger cell's form and saddle": 1.21}, "structures": {"about": "The cells are the host's r²SCAN ones. The atoms are those within 4.5 Å of the guest, in Å from it, as r²SCAN relaxed them. The saddle needn't lie beside the lowest form.", "space_group": "P-3m1 (164)", "conventional_cell_ang": [[3.936, 0.0, 0.0], [-1.968, 3.408, 0.0], [0.0, 0.0, 6.124]], "supercell_ang": [[15.743, 0.0, 0.0], [-7.872, 13.634, 0.0], [0.0, 0.0, 18.372]], "lowest_form": ["B 0.00 0.00 0.00", "O -0.49 -0.28 1.25", "O 0.81 -0.93 -0.63", "O -0.40 1.16 -0.63", "La -0.83 -0.48 -2.46", "La 1.47 -1.64 1.83", "La -0.68 2.10 1.82", "O -2.47 -1.42 -1.02", "La -2.64 -1.52 1.47", "O 3.25 -0.45 0.84", "O 1.24 3.04 0.84", "O 1.48 0.86 3.10", "O 1.32 0.76 -3.21", "La 3.25 -0.36 -1.60", "La 1.31 2.99 -1.60", "O 3.25 1.88 -0.92", "O 1.36 -3.69 0.76", "O -2.52 3.02 0.76", "La 3.26 1.88 1.52", "O -2.68 0.82 2.99", "O -0.63 -2.73 3.00", "O -0.60 -2.75 -3.13", "O -2.68 0.86 -3.12", "La 1.29 -3.83 -1.64", "La -2.67 3.03 -1.64"], "highest_saddle": ["B 0.00 0.00 0.00", "O 0.90 -0.91 -0.60", "O -0.69 -0.63 1.08", "O -0.80 0.80 -0.88", "O 0.92 1.56 0.73", "La -0.93 -1.16 -2.26", "La -0.93 1.45 2.16", "La 1.28 -2.09 1.72", "La 1.21 2.25 -1.61", "O -2.60 -2.13 -0.96", "O 1.26 0.18 -3.27", "O 1.36 0.02 3.25", "O 3.24 -1.08 0.89", "O 3.23 1.27 -0.91", "O -2.67 2.39 0.97", "La 3.23 -0.98 -1.57", "La 3.17 1.19 1.55", "La -2.68 -2.10 1.50", "La -2.70 2.32 -1.50", "O -2.79 0.12 -3.08", "O -2.83 0.10 3.07", "O -0.71 -3.18 2.99", "O 1.22 -4.22 0.71"]}, "warnings_in_any_run_including_those_set_aside": {"cutoff_below_recommended": "The cutoff of 420 eV is below the recommended 500 eV.", "lost_moment": "An atom or the cell lost its initial magnetic moment.", "neb_end_point": "The last end point has a residual force of 0.15 eV/Å, so the barrier from this end point is underestimated."}, "run_times": ["a first look at one charge, with several r²SCAN relaxations side by side, in our DFT code (91 atoms): 846 s on 16 vCPUs (AMD EPYC).", "a stretch of the search, which is many r²SCAN relaxations and elastic bands, in our DFT code, 3 runs (91 to 241 atoms): 2,549 to 6,301 s each on 16 vCPUs (AMD EPYC).", "r²SCAN single point, in our DFT code, 2 runs (91 atoms): 37 to 38 s each on 16 vCPUs (AMD EPYC).", "r²SCAN single point, at the higher cutoff and on the finer mesh, in our DFT code, 2 runs (241 atoms): 129 to 154 s each on 16 vCPUs (AMD EPYC).", "relaxations in r²SCAN and then in HSE06, in our DFT code (91 atoms): 161 s on 16 vCPUs (AMD EPYC).", "elastic bands in r²SCAN and then in HSE06, with their ends' relaxations, in our DFT code (91 atoms): 660 s on 16 vCPUs (AMD EPYC).", "HSE06 single point, in our DFT code (91 atoms): 88 s on 16 vCPUs (AMD EPYC).", "r²SCAN single points that test a closed shell against spin-polarised states, in our DFT code, 3 runs (91 to 241 atoms): 101 to 364 s each on 16 vCPUs (AMD EPYC, Intel Xeon).", "relaxations in r²SCAN and then in HSE06, in the larger supercell, in our DFT code (241 atoms): 504 s on 16 vCPUs (Intel Xeon).", "elastic bands in r²SCAN and then in HSE06, with their ends' relaxations, in the larger supercell, in our DFT code (241 atoms): 1,951 s on 16 vCPUs (Intel Xeon).", "HSE06 single point, in the larger supercell, in our DFT code (241 atoms): 221 s on 16 vCPUs (Intel Xeon)."]}